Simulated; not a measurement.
{"step": "MoCp(CO)2(NO)* → MoCp(CO)(NO)* + CO*", "abbreviations": {"Cp": "cyclopentadienyl, C5H5"}, "face": "Mo(321)", "about": "Part of a network of reactions for the thermal atomic layer deposition of Mo on itself. The slab was cut from the crystal at rev-vdW-DF2's lattice (a = 3.149 Å), and is 8.2 Å thick, with its lowest 45% of atoms held. It has narrow (110) terraces, between close-packed steps. In rev-vdW-DF2's tests of this slab with Cl, CO and an adatom, a finer k-mesh than the energies' moved an energy of adsorption by up to 0.02 eV (0.9%), a wider cell (where the site was the same) by 0.010 eV (0.5%), and more held layers by 0.007 eV (0.4%), where the percentages are of those energies' mean size.", "method": "Plane-wave PAW DFT in our DFT code. rev-vdW-DF2 made the structures and vibrations, from starts that learned potentials proposed, and r²SCAN+rVV10, optB88-vdW and RPBE are single points on those structures. optB88-vdW is close kin to rev-vdW-DF2, so their agreement shows little, and RPBE has no dispersion, so it binds large fragments too weakly. A star marks what is adsorbed. Each fragment is alone in its cell on a clean face, where a film that grows is crowded and rough. Energies are electronic, with no zero-point energy unless they say so. The slab is Mo99, with its lowest 45 atoms held, in a cell of 1.67 nm² by 25 Å, with a dipole correction. Its k-mesh is 2×2 shifted for structures and 2×2 shifted for energies, which are extrapolated from a Gaussian smearing of 0.2 eV. Each energy had a search for lower electronic states. rev-vdW-DF2's also tested for a magnet, and the other methods have spin only where it found one. Wavenumbers are with the slab held still, so by the reduced mass the stretch of a bond to one of its atoms is too low, by up to about half where that atom is much the lighter. Reactants and products are each at their lowest found, and apart, from runs that aren't among those timed here. For a metal complex that any cycle doses, a whole silane, H2, O2, O3 and N2O, that is only among the forms in which it lands from the gas. Free molecules and solids were relaxed in rev-vdW-DF2 too, in cells and meshes of their own, and each method has one cutoff for them and the slab. Atoms count as bonded within 1.22 times the sum of their covalent radii plus 0.1 Å, and hollows of different stacking aren't told apart.", "search": "The learned potential PET-MAD began 18 scans and 40 guesses with the bonds half made, and refined the lowest, which it also tried at 24 other places. Another learned potential climbed from 32 copies of the lowest tops. DFT tried 2 of the lowest paths, and a lower one may exist. Moves between sites and conformers are taken to be faster than the step. One calculator jumped between all these structures, which is the likely cause of any warning on its trajectory's energy.", "known_errors": ["Against 15 barriers of small molecules on Ru, Rh, Ir and NiAl, derived from measurements (three are those of functionals that match molecular beams, one of them RPBE), the mean absolute error was 0.41 eV (46% of the mean size) in rev-vdW-DF2, 0.50 (55%) in r²SCAN+rVV10, 0.35 (39%) in optB88-vdW and 0.16 (18%) in RPBE. On average rev-vdW-DF2 put the 7 from the gas 0.56 eV (77%) too low, the 5 splittings on the surface 0.29 eV (31%) too low and the 3 recombinations 0.28 eV (22%) too high. In rev-vdW-DF2, 29 differences between them of over 0.2 eV (0.87 on average) were 58% off, and 86% had the right sign. So rev-vdW-DF2 missed our pass mark (0.2 eV and 25%, with differences under 50% off and 85% right in sign). RPBE met it. Trends between faces are barely tested. No measured case had a halogen, a precursor or a large ligand, or was on Mo or a silicide.", "In all 26 whole reactions that were checked against tabulated enthalpies (of metal halides, carbonyls and RuO₄), all four methods put the way from the gaseous precursor to the film too far uphill, by a mean 1.6 to 1.9 eV a molecule (47% to 57% of the mean size). Their spread doesn't show this error, and how it's shared among the steps is unknown.", "A random 162 steps were searched again on PET-MAD alone, about three times as hard and from another seed. In rev-vdW-DF2 its top was over 0.1 eV lower (about 14% of a typical barrier) in 24, and that much higher in 11. Only 10 of the lower ones were converged saddles that lead to the products, and those were at most 0.5 eV lower.", "As a test of the program alone, VASP made r²SCAN+rVV10 single points on the same structures for 1099 steps of smaller fragments without spin. Its barriers differed from our DFT code's by a mean 0.004 eV (0.6% of their mean size), and by at most 0.03."], "outcome": "The top is a saddle that was converged on DFT's forces, with a negative curvature along its mode. DFT relaxations from its two sides gave the structures before and after it. Those could stop at 0.05 eV/Å, so either may be a shelf and no true minimum.", "top_above_the_reactants_eV": {"rev-vdW-DF2": 0.49, "r²SCAN+rVV10": 0.58, "optB88-vdW": 0.49, "RPBE": 0.47, "range": "0.11 eV, 22% of their mean size (0.09 eV without RPBE)"}, "top_above_the_free_molecule_eV": {"rev-vdW-DF2": -5.82, "r²SCAN+rVV10": -6.5, "optB88-vdW": -5.58, "RPBE": -2.8, "range": "3.70 eV, 71% of their mean size (0.92 eV without RPBE)", "signs": "agree"}, "reaction_energy_eV": {"rev-vdW-DF2": -0.23, "r²SCAN+rVV10": -0.27, "optB88-vdW": -0.18, "RPBE": -0.33, "range": "0.15 eV, 59% of their mean size (0.09 eV without RPBE)", "signs": "agree"}, "rates": {"about": "By transition-state theory, at kT/h over the highest in free energy of the top and the two sides, with no tunnelling, diffusion or count of equivalent paths. Where two fragments meet, a constant is per site, and is to be multiplied by both coverages. The adsorbate's atoms vibrate harmonically on a rigid slab, with imaginary modes and those under 50 cm⁻¹ raised to that, which understates the entropy of what is loosely bound.", "°C": [200, 300, 400], "forward": {"rev-vdW-DF2_zero_point_change_to_the_top_eV": -0.03, "rev-vdW-DF2_prefactor_over_the_top_at_300_°C_per_s": "9.7e+12", "log10_rate_constant_per_s": {"rev-vdW-DF2": [8.0, 8.9, 9.5], "r²SCAN+rVV10": [7.1, 8.1, 8.9], "optB88-vdW": [8.0, 8.9, 9.6], "RPBE": [8.2, 9.1, 9.7], "range": [1.1, 1.0, 0.8], "range_without_RPBE": [0.9, 0.8, 0.7]}}, "backward": {"rev-vdW-DF2_zero_point_change_to_the_top_eV": 0.0, "rev-vdW-DF2_prefactor_over_the_top_at_300_°C_per_s": "1.6e+12", "log10_rate_constant_per_s": {"rev-vdW-DF2": [4.6, 5.9, 6.8], "r²SCAN+rVV10": [3.1, 4.7, 5.8], "optB88-vdW": [5.1, 6.4, 7.2], "RPBE": [3.7, 5.2, 6.2], "range": [2.0, 1.7, 1.4], "range_without_RPBE": [2.0, 1.7, 1.4]}}, "from_the_gas": {"about": "Of an ideal gas that is trapped at every collision, and then either leaves or takes this step, on 15 sites a nm².", "collisions_per_site_and_s_at_10_Pa": [5100.0, 4700.0, 4300.0], "log10_chance_per_collision": {"rev-vdW-DF2": [0.0, 0.0, 0.0], "r²SCAN+rVV10": [0.0, 0.0, 0.0], "optB88-vdW": [0.0, 0.0, 0.0], "RPBE": [0.0, 0.0, 0.0], "range": [0.0, 0.0, 0.0], "range_without_RPBE": [0.0, 0.0, 0.0]}}}, "in_rev-vdW-DF2": {"apart": {"MoCp(CO)2(NO)*": "Mo to 5 Mo; C to 3 Mo; O to 2 Mo (×3); C to 4 Mo; N to 3 Mo", "MoCp(CO)(NO)*": "Mo to 6 Mo; C to 4 Mo; O to 3 Mo; N to 2 Mo; O to 2 Mo", "CO*": "C to 4 Mo; O to 1 Mo"}, "along_the_path": {"before": {"eV_against_the_top_on_the_structures_mesh": -0.04, "parting_Mo1–C14_Å": 2.29, "bonded": "Mo to 6 Mo; C to 3 Mo; O to 1 Mo; C to 4 Mo; O to 2 Mo (×2); N to 3 Mo"}, "top": {"eV_against_the_top_on_the_structures_mesh": 0.0, "parting_Mo1–C14_Å": 2.65, "bonded": "Mo to 6 Mo; C to 3 Mo; O to 1 Mo; C to 4 Mo; O to 2 Mo (×2); N to 3 Mo"}, "after": {"eV_against_the_top_on_the_structures_mesh": -0.1, "parting_Mo1–C14_Å": 3.34, "bonded": "Mo to 5 Mo; C to 3 Mo (×2); O to 1 Mo; O to 2 Mo (×2); N to 3 Mo"}}, "at_the_top": {"bonds_to_the_slab_Å": {"Mo1–Mo(s)": [2.73, 3.01, 3.04, 3.21, 3.27, 3.39], "C12–Mo(s)": [2.19, 2.27, 2.39], "O13–Mo(s)": [2.11], "C14–Mo(s)": [2.15, 2.24, 2.25, 2.41], "O15–Mo(s)": [2.16, 2.24], "N16–Mo(s)": [2.02, 2.07, 2.52], "O17–Mo(s)": [2.11, 2.22]}, "own_bonds_Å": {"Mo1–C2": 2.37, "Mo1–C4": 2.37, "C2–C4": 1.43, "Mo1–C6": 2.33, "C4–C6": 1.42, "Mo1–C8": 2.28, "C6–C8": 1.43, "Mo1–C10": 2.31, "C2–C10": 1.43, "C8–C10": 1.43, "Mo1–C12": 2.12, "C12–O13": 1.31, "Mo1–C14": 2.65, "C14–O15": 1.39, "Mo1–N16": 2.11, "N16–O17": 1.49}, "bader_charge_e": -3.22, "bader_charges_e": {"Mo1": 1.1, "C2": -0.15, "C4": -0.11, "C6": -0.1, "C8": -0.12, "C10": -0.13, "C12": -0.08, "O13": -1.1, "C14": -0.36, "O15": -1.07, "N16": -0.78, "O17": -0.75}, "work_function_eV": {"clean": 4.46, "with_it": 4.08}, "d_band_centre_of_the_bonded_atoms_when_clean_eV": -0.19, "largest_move_of_a_slab_atom_Å": 0.35, "wavenumbers_cm-1": "61i 54 71 101 123 138 167 182 245 271 294 301 319 323 340 346 359 367 386 390 434 485 505 545 582 584 607 782 815 820 827 837 885 914 925 993 997 1041 1059 1107 1159 1245 1340 1352 1407 1414 3125 3135 3141 3153 3162", "structure_Å": "Mo1 0.00 0.00 1.23; C2 0.62 -1.37 3.05; H3 0.99 -2.40 3.00; C4 -0.74 -0.98 3.25; H5 -1.60 -1.65 3.25; C6 -0.79 0.43 3.38; H7 -1.69 1.03 3.49; C8 0.54 0.93 3.24; H9 0.84 1.98 3.26; C10 1.41 -0.18 3.05; H11 2.49 -0.12 2.93; C12 1.60 1.21 0.57; O13 2.39 2.03 1.21; C14 -1.80 -1.69 0.26; O15 -1.90 -2.74 1.17; N16 -1.54 1.36 0.76; O17 -2.53 2.26 1.42; Mo(s) -0.29 -1.16 -1.54; Mo(s) 2.00 0.25 -1.36; Mo(s) -2.40 0.17 -0.63; Mo(s) -0.16 1.96 -0.66; Mo(s) 2.26 -1.95 0.03; Mo(s) -0.12 -3.18 0.04; Mo(s) 2.39 3.16 -0.57; Mo(s) -2.72 -2.54 -1.59; Mo(s) -2.56 -4.58 0.09; Mo(s) -1.92 3.74 0.04; Mo(s) -4.28 2.08 0.07"}}, "notes": ["Whatever has over nine atoms other than H is in a wider cell than the rest. Each energy is taken against its own cell's clean slab."], "doubts": ["Some of these results are doubtful; see the notes after them."], "notes_on_the_results": {"doubts": ["On PET-MAD the molecule broke as it landed in 11 of 64 tries, so it probably also has a faster way to split than this one."]}, "run_times": ["a search for a fragment's poses with the learned potential PET-MAD (116 atoms): 891 s on 16 vCPUs (AMD EPYC).", "a search for a step's saddles with the learned potential PET-MAD (116 atoms): 2,318 s on 16 vCPUs (AMD EPYC).", "rev-vdW-DF2 search for a saddle and its ends in our DFT code, with the learned potential PET-MAD choosing the steps, 2 runs (116 atoms): 1,349 to 3,567 s each on 16 vCPUs (Intel Xeon).", "rev-vdW-DF2 relaxation of a slab in our DFT code (99 atoms): 82 s on 16 vCPUs (AMD EPYC).", "rev-vdW-DF2 single point on a slab in our DFT code, with a search for lower electronic states, 3 runs (99 to 116 atoms): 57 to 800 s each on 16 vCPUs (AMD EPYC).", "r²SCAN+rVV10 single point on a slab in our DFT code, with a search for lower electronic states, 2 runs (99 to 116 atoms): 197 to 541 s each on 16 vCPUs (AMD EPYC, Intel Xeon).", "optB88-vdW single point on a slab in our DFT code, with a search for lower electronic states, 2 runs (99 to 116 atoms): 67 to 90 s each on 16 vCPUs (AMD EPYC).", "RPBE single point on a slab in our DFT code, with a search for lower electronic states, 2 runs (99 to 116 atoms): 51 to 70 s each on 16 vCPUs (AMD EPYC).", "searches for saddles and their ends with a learned potential, and not DFT (116 atoms): 59 s on one shared H100.", "rev-vdW-DF2 force constants of an adsorbate by finite differences in our DFT code, 3 runs (116 atoms): 1,877 to 2,757 s each on 16 vCPUs (Intel Xeon)."]}